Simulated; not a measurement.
{"subject": "A step of wet etching: the Si–N bond of Si(OSiH₃)₂(NH₂)–NHSiH₃, attacked in water by HO₂⁻, keeping its O–O bond, with 3 further water molecules", "context": "The cluster is a free molecule that stands for one site of silicon oxynitride, with no lattice to hold it. The etchant is met in the SC-1 clean. Clusters and etchants are crossed systematically, so this needn't be a workable etch, and one step's rate isn't a film's etch rate.", "cluster_smiles": "N[Si:1](O[SiH3])(O[SiH3])[NH:2][SiH3]", "etchant_smiles": "[O-:3]O", "numbered_atoms": "1 is the centre, 2 leaves it, and 3 or an atom like it attacks. Protons on N, O, S and halogens are free to move, so the names are of the starting forms.", "total_charge": -1, "method": {"search": "A learned potential (OrbMol-v2), with a correction for the solvent that we fitted to DFT, searched at random for the complexes, intermediates and saddles, with protons passing directly or by way of the other molecules. It kept only paths on which the named etchant breaks the named bond, though a water may bind the centre too, and which leave the cluster's other bonds whole. So an attack by another of the molecules, on another bond or on a capping group may be faster. Most of that search ran on a quicker network that we taught to copy the potential, which then refined the lowest. All structures are closed shells, so no path by way of radicals, or of the solid's own electrons and holes, was searched.", "structures_and_vibrations": "B3LYP-D4 in PySCF, in a C-PCM continuum of water with SMD's radii (but at least 2 Å for metals), then converged the lowest candidates, followed each saddle downhill to both its ends by relaxations in short steps, and gave the vibrations, by differences of its forces. Its basis is def2-SVP on H to F, and def2-TZVP on heavier atoms without the main groups' f functions, with diffuse functions on N, chalcogens and halogens. Every structure, vibration and energy here is from DFT or beyond. ", "energies": "Final energies are single points by PySCF, in the def2-TZVPD basis with density fitting, in SMD's continuum of water at 25 °C, with SMD18's radii for Br and I and at least 2 Å for each metal. Elements past Kr have def2's scalar-relativistic core potentials, and there is no other relativity, no spin–orbit coupling and no counterpoise correction. The second continuum is C-PCM, with 1.2 times the van der Waals radii (1.32 Å for H, and at least 2.4 Å for metals) and no surface tensions. The values in a vacuum are on the same structures. There most ions with two or more negative charges don't bind their last electrons, which only the basis holds in. CCSD(T) is a composite estimate of its basis limit in a vacuum, with ωB97M-V's solvation energy added: Hartree–Fock in quadruple zeta, MP2's correlation extrapolated from triple and quadruple zeta (both by PySCF), and Psi4's DLPNO-CCSD(T) less its local MP2 in triple zeta, with its normal cut-offs, but for a tight one on pairs and looser ones on triples. The bases are jun-cc-pV(n+d)Z for H, B to F and Al to Cl, cc-pwCVnZ for the d block, and aug-cc-pwCVnZ less its highest diffuse shell for the heavier p block, with core potentials from Cu on. The d block's outer cores and the heavier p block's d shells are correlated, and other cores are frozen. On 14 small reactions of ours, the local approximation was 0.014 eV (0.6% of their mean size) from canonical CCSD(T) on average, and at most 0.04 eV (3%), and bound every complex a little too weakly.", "charges_and_bond_orders": "Charges, Wiberg's bond orders (both in intrinsic atomic orbitals) and frontier levels are ωB97M-V's in SMD. Atoms are numbered by their lines in that point's own structure, and angles are in degrees.", "free_energies": "A free energy adds to each method's energy the zero-point and thermal terms of a rigid rotor and harmonic oscillator, with Grimme's free-rotor entropy for soft modes, at 1 mol/L. Each state is the lowest arrangement that was found for it, with no symmetry number or entropy of conformers, so values are for one bond. Changes of conformer and of hydrogen bonds, the moves of protons away from an intermediate's centre or within the reactants' and products' complexes, and a metal's uptake of water are all taken to be fast.", "barriers_and_rates": "The barrier is the largest rise in free energy along the path, from the separate reactants, their complex, or any intermediate that is reached before that rise's top. B3LYP-D4, with estimated thermal terms, judges which minima off the path are so reached. But where such a minimum seemed deep enough to raise the barrier, and its way in lay within about 30 kJ/mol of that top, ωB97M-V at 25 °C settles it for all methods. Every method's barrier is along the path that is lowest by ωB97M-V, which needn't be its own lowest. Rates are Eyring's, with no tunnelling or recrossing. The continuum is that of pure water at 25 °C at every temperature, which is a rough stand-in for a hot or concentrated bath, and its own entropy is counted in the energy. Bringing molecules together costs a gas's entropy here, so a barrier from the separate reactants probably grows too fast with temperature, by roughly 15 kJ/mol in 100 K, and these rates give no reliable activation energy."}, "known_errors": "These calculations missed their check against measurements, in every method. On 31 measured rates of molecules in water, ωB97M-V's barriers are 13 kJ/mol (17%) off on average, which is over a hundredfold in rate. It orders 49 of 53 clearly different pairs of molecules' rates rightly, but its differences are about as far off as the measured ones are large. Against 19 etch rates of Si, Ge and their compounds, each taken as one site's barrier, it's 27 kJ/mol (30%) off, and orders only 16 of 21 clear pairs rightly, so it doesn't predict selectivities. Its 22 activation energies are 30 kJ/mol (51%) too low on average. No molecule tested an oxidation, fluoride's attack on Si, or any bond of Si or Ge but Si–O, and nothing tested HfO₂, ZrO₂, a low-k film or any III–V compound but AlN. For Si–N bonds, ωB97M-V's barriers are 38 kJ/mol (40%) too low on average against six etch rates of silicon nitride, and they wrongly make it faster than silica in dilute HF. In our own tests, three new searches in place of the one, with an earlier and less thorough way of following them up, moved 102 barriers by 4 kJ/mol (6%) on average, 13 of them by over 10, and by at most 26. Converging and vibrating the structures again in a triple-zeta basis on every atom moved 21 smaller cases' barriers by 1.2 kJ/mol (1.4%) on average, and by at most 4. The forces leave out the grid's response. Adding it, on a finer grid, moved 34 structures' free energies by 0.3 kJ/mol on average (0.4% of a typical barrier), and by at most 3.", "separate_reactants": {"about": "The zero of every level is the cluster alone at 1 mol/L, and the etchant together with its waters at 1 mol/L, each in the continuum. The etchant's waters are arranged as in a further search, for forms with fewer hydrogen bonds, whose softer vibrations lower the free energy. ", "cluster": {"centre": "Si2", "centre's_charge": 1.84, "centre's_neighbours": [{"atoms": "Si2–N3", "group": "NH(Si), which leaves", "length_ang": 1.706, "bond_order": 0.78, "charge": -1.2, "hydrogen_bonds_accepted": 0}, {"atoms": "Si2–N1", "group": "NH₂", "length_ang": 1.695, "bond_order": 0.85, "charge": -1.05, "hydrogen_bonds_accepted": 0, "angle_from_the_leaving_atom": 111}, {"atoms": "Si2–O5", "group": "O(Si)", "length_ang": 1.646, "bond_order": 0.68, "charge": -1.02, "hydrogen_bonds_accepted": 0, "angle_from_the_leaving_atom": 103}, {"atoms": "Si2–O7", "group": "O(Si)", "length_ang": 1.642, "bond_order": 0.7, "charge": -1.02, "hydrogen_bonds_accepted": 0, "angle_from_the_leaving_atom": 114}], "highest_filled_eV": -9.885, "lowest_empty_eV": 0.832}, "etchant_with_its_waters": {"molecules": "HO₂⁻ + 3 H₂O", "highest_filled_eV": -8.871, "imaginary_modes_counted_as_real_per_cm": ["54i"]}}, "mechanism": "associative: the centre takes a new group, and the bond breaks afterwards", "lowest_path_found": [{"point": "the reactants' complex", "molecules": "Si₄H₁₂N₂O₂ + HO₂⁻ + 3 H₂O", "free_energy_at_25_C_kJ_per_mol": {"ωB97M-V": 32.3, "PBE0-D3(BJ)": 27.7, "r²SCAN-D4": 25.0, "LC-ωPBE-D3(BJ)": 34.2, "ωB97M-V in C-PCM": 33.3}, "energy_without_thermal_terms_by_ωB97M-V_kJ_per_mol": -39.3, "centre": "Si2", "centre's_charge": 1.84, "centre's_neighbours": [{"atoms": "Si2–N7", "group": "NH(Si), which leaves", "length_ang": 1.697, "bond_order": 0.8, "charge": -1.21, "hydrogen_bonds_accepted": 0}, {"atoms": "Si2–N1", "group": "NH₂", "length_ang": 1.716, "bond_order": 0.79, "charge": -1.01, "hydrogen_bonds_accepted": 1, "angle_from_the_leaving_atom": 112}, {"atoms": "Si2–O3", "group": "O(Si)", "length_ang": 1.647, "bond_order": 0.7, "charge": -1.01, "hydrogen_bonds_accepted": 1, "angle_from_the_leaving_atom": 113}, {"atoms": "Si2–O5", "group": "O(Si)", "length_ang": 1.638, "bond_order": 0.71, "charge": -1.01, "hydrogen_bonds_accepted": 0, "angle_from_the_leaving_atom": 105}]}, {"point": "saddle 1", "what": "Between the two ends of its descents, Si2–O9 forms.", "unstable_mode_per_cm": "28i", "that_mode_mostly_changes": ["Si2–O9"], "free_energy_at_25_C_kJ_per_mol": {"ωB97M-V": 47.3, "PBE0-D3(BJ)": 49.6, "r²SCAN-D4": 43.3, "LC-ωPBE-D3(BJ)": 52.4, "ωB97M-V in C-PCM": 48.6}, "energy_without_thermal_terms_by_ωB97M-V_kJ_per_mol": -27.8, "centre": "Si2", "centre's_charge": 1.82, "centre's_neighbours": [{"atoms": "Si2–N7", "group": "NH(Si), which leaves", "length_ang": 1.705, "bond_order": 0.78, "charge": -1.19, "hydrogen_bonds_accepted": 0}, {"atoms": "Si2–N1", "group": "NH₂", "length_ang": 1.719, "bond_order": 0.78, "charge": -1.02, "hydrogen_bonds_accepted": 1, "angle_from_the_leaving_atom": 118}, {"atoms": "Si2–O3", "group": "O(Si)", "length_ang": 1.652, "bond_order": 0.69, "charge": -1.01, "hydrogen_bonds_accepted": 0, "angle_from_the_leaving_atom": 103}, {"atoms": "Si2–O5", "group": "O(Si)", "length_ang": 1.653, "bond_order": 0.69, "charge": -1.0, "hydrogen_bonds_accepted": 1, "angle_from_the_leaving_atom": 110}, {"atoms": "Si2–O9", "group": "O(O)", "length_ang": 2.82, "bond_order": 0.08, "charge": -0.57, "hydrogen_bonds_accepted": 2, "angle_from_the_leaving_atom": 75}]}, {"point": "intermediate 1", "what": "an adduct", "molecules": "Si₄H₁₃N₂O₄⁻ + 3 H₂O", "free_energy_at_25_C_kJ_per_mol": {"ωB97M-V": 13.8, "PBE0-D3(BJ)": 19.5, "r²SCAN-D4": 12.3, "LC-ωPBE-D3(BJ)": 18.3, "ωB97M-V in C-PCM": 11.8}, "energy_without_thermal_terms_by_ωB97M-V_kJ_per_mol": -74.2, "centre": "Si2", "centre's_charge": 1.75, "centre's_neighbours": [{"atoms": "Si2–N7", "group": "NH(Si), which leaves", "length_ang": 1.735, "bond_order": 0.75, "charge": -1.17, "hydrogen_bonds_accepted": 0}, {"atoms": "Si2–N1", "group": "NH₂", "length_ang": 1.757, "bond_order": 0.73, "charge": -0.99, "hydrogen_bonds_accepted": 1, "angle_from_the_leaving_atom": 125}, {"atoms": "Si2–O3", "group": "O(Si)", "length_ang": 1.753, "bond_order": 0.53, "charge": -1.02, "hydrogen_bonds_accepted": 0, "angle_from_the_leaving_atom": 91}, {"atoms": "Si2–O5", "group": "O(Si)", "length_ang": 1.696, "bond_order": 0.63, "charge": -1.01, "hydrogen_bonds_accepted": 0, "angle_from_the_leaving_atom": 116}, {"atoms": "Si2–O9", "group": "O(O)", "length_ang": 1.874, "bond_order": 0.44, "charge": -0.51, "hydrogen_bonds_accepted": 2, "angle_from_the_leaving_atom": 92}]}, {"point": "saddle 2", "what": "Between the two ends of its descents, H22 moves from O10 to N7.", "unstable_mode_per_cm": "911i", "that_mode_mostly_changes": ["N7–H22", "O10–H22"], "free_energy_at_25_C_kJ_per_mol": {"ωB97M-V": 42.8, "PBE0-D3(BJ)": 37.2, "r²SCAN-D4": 26.7, "LC-ωPBE-D3(BJ)": 43.5, "ωB97M-V in C-PCM": 40.2}, "energy_without_thermal_terms_by_ωB97M-V_kJ_per_mol": -38.5, "centre": "Si2", "centre's_charge": 1.76, "centre's_neighbours": [{"atoms": "Si2–N7", "group": "NH(Si), which leaves", "length_ang": 1.914, "bond_order": 0.5, "charge": -1.07, "hydrogen_bonds_accepted": 1}, {"atoms": "Si2–N1", "group": "NH₂", "length_ang": 1.741, "bond_order": 0.76, "charge": -1.0, "hydrogen_bonds_accepted": 1, "angle_from_the_leaving_atom": 91}, {"atoms": "Si2–O3", "group": "O(Si)", "length_ang": 1.746, "bond_order": 0.55, "charge": -1.02, "hydrogen_bonds_accepted": 0, "angle_from_the_leaving_atom": 174}, {"atoms": "Si2–O5", "group": "O(Si)", "length_ang": 1.682, "bond_order": 0.63, "charge": -1.01, "hydrogen_bonds_accepted": 0, "angle_from_the_leaving_atom": 89}, {"atoms": "Si2–O9", "group": "O(O)", "length_ang": 1.738, "bond_order": 0.63, "charge": -0.57, "hydrogen_bonds_accepted": 0, "angle_from_the_leaving_atom": 88}], "other_changing_bonds": [{"atoms": "N7–H22", "length_ang": 1.299, "bond_order": 0.41}, {"atoms": "O10–H22", "length_ang": 1.192, "bond_order": 0.44}]}, {"point": "intermediate 2", "what": "an adduct", "molecules": "Si₄H₁₃N₂O₄⁻ + 3 H₂O", "free_energy_at_25_C_kJ_per_mol": {"ωB97M-V": 42.0, "PBE0-D3(BJ)": 40.1, "r²SCAN-D4": 31.2, "LC-ωPBE-D3(BJ)": 43.6, "ωB97M-V in C-PCM": 42.1}, "energy_without_thermal_terms_by_ωB97M-V_kJ_per_mol": -46.6, "centre": "Si2", "centre's_charge": 1.77, "centre's_neighbours": [{"atoms": "Si2–N7", "group": "NH₂(Si), which leaves", "length_ang": 2.007, "bond_order": 0.41, "charge": -0.97, "hydrogen_bonds_accepted": 0}, {"atoms": "Si2–N1", "group": "NH₂", "length_ang": 1.738, "bond_order": 0.77, "charge": -1.01, "hydrogen_bonds_accepted": 1, "angle_from_the_leaving_atom": 88}, {"atoms": "Si2–O3", "group": "O(Si)", "length_ang": 1.676, "bond_order": 0.64, "charge": -1.01, "hydrogen_bonds_accepted": 0, "angle_from_the_leaving_atom": 86}, {"atoms": "Si2–O5", "group": "O(Si)", "length_ang": 1.731, "bond_order": 0.57, "charge": -1.02, "hydrogen_bonds_accepted": 0, "angle_from_the_leaving_atom": 177}, {"atoms": "Si2–O9", "group": "O(O)", "length_ang": 1.705, "bond_order": 0.68, "charge": -0.59, "hydrogen_bonds_accepted": 0, "angle_from_the_leaving_atom": 89}], "imaginary_modes_counted_as_real_per_cm": ["10i"]}, {"point": "saddle 3", "what": "Between the two ends of its descents, Si2–N7 breaks.", "unstable_mode_per_cm": "136i", "that_mode_mostly_changes": ["Si2–N7"], "free_energy_at_25_C_kJ_per_mol": {"ωB97M-V": 51.2, "PBE0-D3(BJ)": 55.7, "r²SCAN-D4": 45.3, "LC-ωPBE-D3(BJ)": 59.6, "ωB97M-V in C-PCM": 52.6}, "energy_without_thermal_terms_by_ωB97M-V_kJ_per_mol": -33.4, "centre": "Si2", "centre's_charge": 1.82, "centre's_neighbours": [{"atoms": "Si2–N7", "group": "NH₂(Si), which leaves", "length_ang": 2.548, "bond_order": 0.16, "charge": -1.02, "hydrogen_bonds_accepted": 0}, {"atoms": "Si2–N1", "group": "NH₂", "length_ang": 1.718, "bond_order": 0.8, "charge": -1.01, "hydrogen_bonds_accepted": 1, "angle_from_the_leaving_atom": 79}, {"atoms": "Si2–O3", "group": "O(Si)", "length_ang": 1.639, "bond_order": 0.69, "charge": -1.0, "hydrogen_bonds_accepted": 0, "angle_from_the_leaving_atom": 79}, {"atoms": "Si2–O5", "group": "O(Si)", "length_ang": 1.675, "bond_order": 0.65, "charge": -1.02, "hydrogen_bonds_accepted": 0, "angle_from_the_leaving_atom": 177}, {"atoms": "Si2–O9", "group": "O(O)", "length_ang": 1.668, "bond_order": 0.72, "charge": -0.6, "hydrogen_bonds_accepted": 0, "angle_from_the_leaving_atom": 83}]}, {"point": "the products' complex", "molecules": "Si₃H₈NO₄⁻ + SiH₅N + 3 H₂O", "free_energy_at_25_C_kJ_per_mol": {"ωB97M-V": -5.8, "PBE0-D3(BJ)": -1.7, "r²SCAN-D4": -14.3, "LC-ωPBE-D3(BJ)": 6.1, "ωB97M-V in C-PCM": -9.9}, "energy_without_thermal_terms_by_ωB97M-V_kJ_per_mol": -86.7, "centre": "Si2", "centre's_charge": 1.86, "centre's_neighbours": [{"atoms": "Si2–N7", "group": "NH₂(Si), which leaves", "length_ang": 3.832, "bond_order": 0, "charge": -1.02, "hydrogen_bonds_accepted": 1}, {"atoms": "Si2–N1", "group": "NH₂", "length_ang": 1.724, "bond_order": 0.77, "charge": -1.01, "hydrogen_bonds_accepted": 1}, {"atoms": "Si2–O3", "group": "O(Si)", "length_ang": 1.676, "bond_order": 0.64, "charge": -1.02, "hydrogen_bonds_accepted": 0}, {"atoms": "Si2–O5", "group": "O(Si)", "length_ang": 1.657, "bond_order": 0.68, "charge": -1.01, "hydrogen_bonds_accepted": 0}, {"atoms": "Si2–O9", "group": "O(O)", "length_ang": 1.676, "bond_order": 0.59, "charge": -0.6, "hydrogen_bonds_accepted": 1}]}], "barrier": {"at_25_C_kJ_per_mol": {"ωB97M-V": 51.2, "PBE0-D3(BJ)": 55.7, "r²SCAN-D4": 45.3, "LC-ωPBE-D3(BJ)": 59.6, "ωB97M-V in C-PCM": 52.6}, "range_over_the_methods_kJ_per_mol": 14.3, "that_range_as_percent_of_ωB97M-V's_barrier": 28, "by_ωB97M-V_it_runs": "from the separate reactants to saddle 3", "its_parts_by_ωB97M-V_kJ_per_mol": {"energy_in_a_vacuum": -87.9, "the_continuum": 54.5, "zero_point_energy": 16.9, "thermal_enthalpy": -7.6, "minus_T_times_entropy": 75.3}, "the_same_rise_by_the_structures'_B3LYP-D4_kJ_per_mol": 60.2}, "rates": [{"celsius": 25, "barrier_by_ωB97M-V_kJ_per_mol": 51.2, "log10_of_the_rate_per_second_with_1_mol_per_L_of_etchant": {"ωB97M-V": 3.8, "PBE0-D3(BJ)": 3.0, "r²SCAN-D4": 4.8, "LC-ωPBE-D3(BJ)": 2.3, "ωB97M-V in C-PCM": 3.6}, "log10_of_the_dilute_rate_constant_from_the_separate_reactants_by_ωB97M-V_L_per_mol_s": 3.8}, {"celsius": 80, "barrier_by_ωB97M-V_kJ_per_mol": 64.3, "log10_of_the_rate_per_second_with_1_mol_per_L_of_etchant": {"ωB97M-V": 3.4, "PBE0-D3(BJ)": 2.7, "r²SCAN-D4": 4.2, "LC-ωPBE-D3(BJ)": 2.1, "ωB97M-V in C-PCM": 3.2}}], "other_minima": [{"point": "intermediate 3", "what": "an adduct", "molecules": "Si₄H₁₃N₂O₄⁻ + 3 H₂O", "free_energy_at_25_C_kJ_per_mol": {"ωB97M-V": 11.7, "PBE0-D3(BJ)": 15.2, "r²SCAN-D4": 3.1, "LC-ωPBE-D3(BJ)": 15.0, "ωB97M-V in C-PCM": 11.5}, "energy_without_thermal_terms_by_ωB97M-V_kJ_per_mol": -79.0, "centre": "Si2", "centre's_charge": 1.77, "centre's_neighbours": [{"atoms": "Si2–N7", "group": "NH(Si), which leaves", "length_ang": 1.739, "bond_order": 0.74, "charge": -1.18, "hydrogen_bonds_accepted": 0}, {"atoms": "Si2–N1", "group": "NH₃", "length_ang": 1.976, "bond_order": 0.44, "charge": -0.75, "hydrogen_bonds_accepted": 0, "angle_from_the_leaving_atom": 90}, {"atoms": "Si2–O3", "group": "O(Si)", "length_ang": 1.68, "bond_order": 0.66, "charge": -1.02, "hydrogen_bonds_accepted": 0, "angle_from_the_leaving_atom": 120}, {"atoms": "Si2–O5", "group": "O(Si)", "length_ang": 1.742, "bond_order": 0.54, "charge": -1.01, "hydrogen_bonds_accepted": 0, "angle_from_the_leaving_atom": 92}, {"atoms": "Si2–O10", "group": "O(O)", "length_ang": 1.696, "bond_order": 0.69, "charge": -0.59, "hydrogen_bonds_accepted": 0, "angle_from_the_leaving_atom": 122}]}], "ways_into_side_wells": [{"from": "intermediate 1", "to": "intermediate 3", "point": "saddle 4", "what": "Between the two ends of its descents, H28 moves from O11 to N1.", "unstable_mode_per_cm": "906i", "that_mode_mostly_changes": ["O11–H28", "N1–H28"], "free_energy_at_25_C_kJ_per_mol": {"ωB97M-V": 44.6, "PBE0-D3(BJ)": 40.9, "r²SCAN-D4": 28.5, "LC-ωPBE-D3(BJ)": 47.2, "ωB97M-V in C-PCM": 38.0}, "energy_without_thermal_terms_by_ωB97M-V_kJ_per_mol": -40.8, "centre": "Si2", "centre's_charge": 1.78, "centre's_neighbours": [{"atoms": "Si2–N7", "group": "NH(Si), which leaves", "length_ang": 1.724, "bond_order": 0.79, "charge": -1.17, "hydrogen_bonds_accepted": 0}, {"atoms": "Si2–N1", "group": "NH₃", "length_ang": 1.819, "bond_order": 0.59, "charge": -0.87, "hydrogen_bonds_accepted": 0, "angle_from_the_leaving_atom": 119}, {"atoms": "Si2–O3", "group": "O(Si)", "length_ang": 1.679, "bond_order": 0.65, "charge": -1.0, "hydrogen_bonds_accepted": 0, "angle_from_the_leaving_atom": 127}, {"atoms": "Si2–O5", "group": "O(Si)", "length_ang": 1.752, "bond_order": 0.54, "charge": -1.03, "hydrogen_bonds_accepted": 0, "angle_from_the_leaving_atom": 91}, {"atoms": "Si2–O9", "group": "O(O)", "length_ang": 1.854, "bond_order": 0.47, "charge": -0.54, "hydrogen_bonds_accepted": 1, "angle_from_the_leaving_atom": 92}], "other_changing_bonds": [{"atoms": "N1–H28", "length_ang": 1.239, "bond_order": 0.48}, {"atoms": "O11–H28", "length_ang": 1.275, "bond_order": 0.38}]}], "net_reaction": {"about": "That bond's reaction with the neutral reagent, between separate molecules in the continuum with no explicit water, each at 1 mol/L but for water, which is pure. Against eight measured equilibria, ωB97M-V's net reactions are 28 kJ/mol (109%) too favourable for the four in which HF replaces a borate's OH, and 6 (47%) off on average for the rest.", "smiles": "N[Si](N[SiH3])(O[SiH3])O[SiH3] + OO >> N[SiH3] + N[Si](OO)(O[SiH3])O[SiH3]", "free_energy_at_25_C_kJ_per_mol": {"ωB97M-V": -14.5, "PBE0-D3(BJ)": -8.9, "r²SCAN-D4": -20.2, "LC-ωPBE-D3(BJ)": -5.6, "CCSD(T)": -15.1, "ωB97M-V in C-PCM": -19.2}, "energy_without_thermal_terms_by_ωB97M-V_kJ_per_mol": -11.9}, "other_saddles_or_held_points": {"about": "These are the structures' own B3LYP-D4 energies, with no thermal terms, above the reactants' complex. None is on the paths above.", "list": [{"between": ["intermediate 3", "an adduct"], "is_a_saddle": true, "energy_kJ_per_mol": 11.5, "changing_bonds_ang": ["Si–O 2.24"]}, {"between": ["an adduct", "an adduct"], "is_a_saddle": true, "energy_kJ_per_mol": 30.3, "changing_bonds_ang": ["N–H 1.18", "O–H 1.36"]}, {"between": ["the products' complex", "an adduct"], "is_a_saddle": true, "energy_kJ_per_mol": 30.8, "changing_bonds_ang": ["Si–N 2.59"]}, {"between": ["an adduct", "an adduct"], "is_a_saddle": true, "energy_kJ_per_mol": 38.6, "changing_bonds_ang": ["N–H 1.24", "O–H 1.29"]}, {"between": ["the products' complex", "an adduct"], "is_a_saddle": true, "energy_kJ_per_mol": 51.5, "changing_bonds_ang": ["Si–N 2.73"]}]}, "starts_in_the_search": 9020, "doubts": ["Some of these results are doubtful; see the notes after them."], "series": ["Si–NHSiH₃, with NH₂ or OSiH₃ on the centre, in which what changes is the number of OSiH₃ groups on the centre", "Si(OSiH₃)₂(NH₂)–NHSiH₃ with each etchant"], "structures_ang": {"the separate cluster": ["N -2.306 1.366 0.286", "Si -0.895 0.457 0.051", "N -1.250 -1.200 -0.150", "Si -0.404 -2.537 0.558", "O 0.185 0.458 1.293", "Si 1.678 0.960 1.764", "O -0.136 1.143 -1.232", "Si 0.898 0.785 -2.461", "H -2.970 1.105 1.011", "H -2.308 2.371 0.128", "H -2.029 -1.437 -0.765", "H -0.885 -3.776 -0.101", "H -0.645 -2.656 2.021", "H 1.062 -2.414 0.361", "H 2.256 -0.073 2.655", "H 2.553 1.147 0.580", "H 1.569 2.243 2.499", "H 1.756 1.967 -2.706", "H 1.743 -0.380 -2.103", "H 0.127 0.470 -3.688"], "the reactants' complex": ["N -0.185 0.894 1.805", "Si -1.063 0.474 0.392", "O -0.253 1.196 -0.846", "Si -0.045 0.862 -2.455", "O -2.605 1.029 0.377", "Si -3.695 2.024 -0.346", "N -1.200 -1.206 0.196", "Si -2.640 -2.103 -0.131", "O 2.771 -0.507 0.663", "O 2.323 -0.412 2.054", "O 5.279 -1.235 0.872", "O 1.406 -2.544 -0.179", "O 2.556 1.976 -0.194", "H 0.111 1.868 1.885", "H -0.602 0.606 2.692", "H -1.332 0.429 -3.051", "H 0.423 2.104 -3.108", "H 0.963 -0.210 -2.624", "H -3.968 3.182 0.538", "H -4.947 1.267 -0.573", "H -3.160 2.507 -1.643", "H -0.318 -1.741 0.152", "H -3.603 -2.054 1.000", "H -3.358 -1.602 -1.333", "H -2.248 -3.515 -0.363", "H 1.438 0.029 1.961", "H 5.775 -0.434 1.096", "H 4.316 -0.932 0.802", "H 1.629 -3.277 0.412", "H 1.969 -1.759 0.143", "H 1.597 2.056 -0.317", "H 2.665 1.024 0.121"], "saddle 1": ["N 0.466 -1.270 1.058", "Si -0.388 -0.461 -0.195", "O -1.678 -1.447 -0.502", "Si -2.655 -2.067 -1.664", "O 0.482 -0.346 -1.596", "Si 1.351 -1.314 -2.610", "N -1.122 1.033 0.176", "Si -2.805 1.359 0.368", "O 1.757 1.256 0.439", "O 1.878 2.034 -0.793", "O 3.607 -0.536 0.378", "O 0.026 0.237 3.485", "O 1.079 2.674 2.488", "H 0.213 -2.248 1.203", "H 1.481 -1.172 1.071", "H -4.033 -2.154 -1.127", "H -2.185 -3.423 -2.039", "H -2.645 -1.202 -2.870", "H 1.956 -2.442 -1.861", "H 0.452 -1.854 -3.659", "H 2.411 -0.491 -3.234", "H -0.475 1.762 0.470", "H -3.571 1.010 -0.856", "H -3.426 0.607 1.492", "H -2.958 2.811 0.636", "H 1.397 1.463 -1.421", "H 4.281 -0.276 1.022", "H 2.913 0.211 0.404", "H 0.356 1.122 3.210", "H 0.130 -0.311 2.670", "H 1.357 2.184 1.635", "H 0.348 3.251 2.223"], "intermediate 1": ["N 0.605 -0.839 1.263", "Si -0.210 0.225 0.128", "O -1.134 -1.075 -0.599", "Si -1.382 -2.677 -0.630", "O 0.580 0.574 -1.332", "Si 0.343 0.024 -2.860", "N -1.660 1.118 0.456", "Si -3.254 0.605 0.062", "O 0.858 1.564 0.888", "O 0.879 2.770 0.085", "O 3.548 0.870 0.667", "O 2.870 -1.842 -0.012", "O 0.145 2.393 3.372", "H 1.099 -0.403 2.041", "H 0.055 -1.613 1.633", "H -0.222 -3.410 -1.206", "H -2.578 -2.971 -1.460", "H -1.617 -3.219 0.739", "H -1.046 0.249 -3.332", "H 1.263 0.794 -3.737", "H 0.675 -1.416 -2.993", "H -1.568 2.023 0.911", "H -4.180 1.669 0.546", "H -3.509 0.440 -1.393", "H -3.669 -0.661 0.724", "H 0.974 2.384 -0.813", "H 2.608 1.143 0.783", "H 3.473 -0.064 0.381", "H 2.675 -1.949 -0.955", "H 2.004 -1.556 0.400", "H 0.950 2.750 3.775", "H 0.426 2.101 2.468"], "saddle 2": ["N -0.835 0.901 -1.898", "Si 0.100 0.102 -0.666", "O 1.475 1.137 -0.962", "Si 2.365 2.221 -0.141", "O 0.961 -1.310 -0.973", "Si 2.546 -1.616 -1.261", "N -1.401 -0.975 -0.163", "Si -1.397 -2.691 -0.488", "O 0.187 0.664 0.976", "O -0.708 0.013 1.926", "O -2.338 2.929 -0.495", "O 1.035 -1.920 2.767", "O -2.531 1.976 2.153", "H -1.810 2.237 -0.964", "H -0.332 1.461 -2.583", "H 3.403 2.756 -1.064", "H 3.071 1.633 1.029", "H 1.556 3.373 0.343", "H 3.422 -1.093 -0.183", "H 2.994 -1.056 -2.560", "H 2.696 -3.092 -1.311", "H -1.239 -0.642 1.083", "H -0.429 -3.390 0.387", "H -1.130 -3.032 -1.907", "H -2.755 -3.210 -0.165", "H -2.401 2.608 0.432", "H -2.298 -0.547 -0.406", "H 0.386 -1.218 2.508", "H -1.612 0.412 -2.338", "H 1.059 -2.513 2.001", "H -1.850 1.248 2.147", "H -2.192 2.632 2.779"], "intermediate 2": ["N 2.173 0.423 -0.023", "Si 0.450 0.407 0.203", "O -0.212 0.370 1.742", "Si -0.836 1.507 2.747", "O 0.325 2.123 0.012", "Si -0.562 3.122 -0.922", "N 0.540 -1.593 0.341", "Si 0.392 -2.319 1.958", "O -0.662 0.233 -1.078", "O -1.291 -1.055 -1.370", "O -3.328 -0.822 0.304", "O 2.513 -0.243 -2.825", "O 0.242 -1.790 -3.348", "H 2.757 -0.314 0.366", "H 2.638 1.323 0.068", "H -1.983 2.216 2.127", "H 0.187 2.505 3.150", "H -1.313 0.799 3.960", "H -2.026 2.923 -0.762", "H -0.229 2.996 -2.366", "H -0.251 4.516 -0.507", "H 1.723 -0.800 -3.017", "H 1.345 -1.691 2.894", "H -1.004 -2.226 2.424", "H 0.753 -3.755 1.823", "H 1.350 -1.963 -0.167", "H -3.284 0.103 0.584", "H -0.288 -1.805 -0.284", "H 2.406 0.010 -1.876", "H -2.571 -0.926 -0.350", "H -0.385 -1.544 -2.589", "H 0.433 -2.731 -3.221"], "saddle 3": ["N 0.442 -0.155 -2.201", "Si 0.577 0.245 -0.537", "O 1.329 -0.795 0.483", "Si 2.710 -0.988 1.348", "O 1.651 1.523 -0.669", "Si 1.840 2.961 0.102", "N -1.126 -1.648 -0.437", "Si -0.460 -3.178 0.035", "O -0.645 1.114 0.196", "O -1.606 0.504 1.113", "O -0.122 0.732 3.289", "O -3.652 0.750 -0.496", "O -2.228 0.805 -2.927", "H 0.577 1.339 3.006", "H 0.232 -1.109 -2.480", "H 2.447 -1.976 2.419", "H 3.144 0.296 1.952", "H 3.792 -1.495 0.468", "H 3.214 3.443 -0.180", "H 0.868 3.967 -0.396", "H 1.673 2.821 1.571", "H -1.561 -1.074 0.309", "H 0.764 -3.492 -0.746", "H -0.137 -3.145 1.479", "H -1.416 -4.298 -0.202", "H -1.314 0.526 -2.689", "H -1.735 -1.641 -1.256", "H -2.905 0.679 0.183", "H 1.150 0.250 -2.812", "H -4.070 1.607 -0.328", "H -0.711 0.636 2.479", "H -2.723 0.796 -2.075"], "the products' complex": ["N 1.489 0.362 -1.297", "Si 0.325 0.847 -0.120", "O 1.144 0.398 1.271", "Si 1.459 1.046 2.739", "O 0.162 2.474 0.147", "Si -0.766 3.670 -0.495", "N -0.192 -2.868 0.664", "Si 0.865 -2.913 2.040", "O -1.089 -0.032 0.069", "O -1.147 0.679 -1.275", "O 1.248 -2.460 -1.762", "O -3.761 1.306 -1.572", "O -1.140 -1.464 -2.990", "H 2.467 0.481 -1.035", "H 1.347 0.683 -2.253", "H 0.205 1.322 3.487", "H 2.222 2.315 2.617", "H 2.273 0.077 3.512", "H -0.231 4.958 0.009", "H -2.180 3.539 -0.067", "H -0.702 3.667 -1.978", "H -2.797 1.118 -1.441", "H 2.210 -2.404 1.680", "H 0.379 -2.130 3.208", "H 0.984 -4.337 2.442", "H -0.892 -3.610 0.617", "H 0.790 -2.755 -0.935", "H -0.642 -1.974 0.441", "H -3.926 2.102 -1.046", "H 1.404 -1.496 -1.595", "H -1.172 -0.669 -2.403", "H -0.336 -1.932 -2.680"], "intermediate 3": ["N 1.157 0.055 1.960", "Si -0.267 -0.133 0.604", "O -0.647 -1.565 1.397", "Si -1.824 -2.671 1.086", "O -1.517 -0.358 -0.588", "Si -1.552 -0.427 -2.218", "N -0.959 1.371 1.136", "Si -2.474 1.995 0.577", "O 2.243 0.275 -0.458", "O 0.873 -0.196 -0.650", "O 1.517 2.825 -0.233", "O 3.317 -1.798 0.708", "O 3.025 0.235 -2.964", "H 1.701 0.917 1.868", "H 0.761 0.032 2.903", "H -3.184 -2.092 1.203", "H -1.672 -3.299 -0.250", "H -1.682 -3.734 2.113", "H -2.980 -0.513 -2.628", "H -0.968 0.778 -2.861", "H -0.855 -1.628 -2.747", "H 2.924 -2.580 0.294", "H -3.635 1.099 0.817", "H -2.719 3.247 1.346", "H -2.464 2.354 -0.863", "H -0.597 1.817 1.977", "H 1.882 1.897 -0.337", "H 2.943 -1.012 0.192", "H 1.831 -0.716 1.892", "H 0.630 2.672 0.136", "H 2.724 0.263 -2.000", "H 2.470 0.890 -3.413"], "saddle 4": ["N -0.805 0.755 1.096", "Si -0.025 0.267 -0.474", "O 1.590 0.709 -0.597", "Si 3.026 -0.038 -0.856", "O -0.558 1.738 -1.263", "Si 0.276 2.933 -1.991", "N -0.919 -0.686 -1.598", "Si -1.894 -0.079 -2.880", "O 0.631 -1.243 0.377", "O -0.263 -2.378 0.527", "O -2.089 -1.200 1.992", "O 1.687 -0.985 2.833", "O -0.690 -1.344 4.308", "H -1.321 1.634 1.027", "H -0.110 0.877 1.839", "H 3.633 -0.531 0.404", "H 2.890 -1.171 -1.806", "H 3.942 0.968 -1.450", "H 1.196 2.440 -3.051", "H 1.075 3.738 -1.028", "H -0.706 3.846 -2.637", "H -0.925 -1.693 -1.443", "H -1.143 0.700 -3.899", "H -3.044 0.755 -2.441", "H -2.465 -1.267 -3.578", "H 1.339 -1.092 1.905", "H -3.009 -1.243 1.695", "H -1.531 -0.150 1.531", "H 2.356 -1.677 2.933", "H -1.011 -2.020 1.107", "H -1.319 -1.320 3.544", "H 0.186 -1.242 3.874"]}, "notes_on_the_results": {"doubts": ["For saddle 1: the surface is so flat that the vibrations don't confirm it as a saddle."]}, "run_times": ["search by a learned potential (OrbMol-v2) plus a model of solvation (32 atoms): 1,141 s on 32 vCPUs (AMD EPYC).", "convergence of saddles, with the descents to their ends, by B3LYP-D4 in C-PCM water, in PySCF, 9 runs (32 atoms): 687 to 1,863 s each on 16 vCPUs (AMD EPYC, Intel Xeon).", "relaxation of the lowest candidates by B3LYP-D4 in C-PCM water, in PySCF, 6 runs (32 atoms): 179 to 1,005 s each on 16 vCPUs (AMD EPYC, Intel Xeon).", "vibrations by B3LYP-D4 in C-PCM water, in PySCF, 9 runs (32 atoms): 1,218 to 1,825 s each on 32 vCPUs (AMD EPYC, Intel Xeon).", "def2-TZVPD single points in PySCF, in four functionals in SMD water, and in ωB97M-V also in C-PCM and a vacuum, 14 runs (32 atoms): 905 to 1,320 s each on 8 vCPUs (AMD EPYC, Intel Xeon).", "search by a learned potential (OrbMol-v2) plus a model of solvation, 4 runs (12 to 20 atoms): 128 to 329 s each on 16 vCPUs (AMD EPYC, Intel Xeon).", "relaxation of the lowest candidates by B3LYP-D4 in C-PCM water, in PySCF, 2 runs (17 to 20 atoms): 224 to 258 s each on 8 vCPUs (Intel Xeon).", "vibrations by B3LYP-D4 in C-PCM water, in PySCF, 2 runs (17 to 20 atoms): 245 to 406 s each on 16 vCPUs (AMD EPYC).", "relaxation of the lowest candidates by B3LYP-D4 in C-PCM water, in PySCF, 4 runs (4 to 12 atoms): 19 to 139 s each on 4 vCPUs (AMD EPYC).", "vibrations by B3LYP-D4 in C-PCM water, in PySCF, 4 runs (4 to 12 atoms): 13 to 170 s each on 4 vCPUs (AMD EPYC).", "search by a learned potential (OrbMol-v2) plus a model of solvation, with no result as it stopped with an error: 42 s on 16 vCPUs (Intel Xeon).", "def2-TZVPD single points in PySCF, in four functionals in SMD water, and in ωB97M-V also in C-PCM and a vacuum, 6 runs (4 to 20 atoms): 22 to 492 s each on 4 vCPUs (AMD EPYC, Intel Xeon).", "search by a learned potential (OrbMol-v2) plus a model of solvation, 2 runs (4 to 7 atoms): 22 to 60 s each on 4 vCPUs (AMD EPYC)."]}